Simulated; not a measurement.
{"formula": "Sr2Ir4InGa3", "space_group": "P-4m2", "property": "optical response and colour of a metal", "method": {"name": "r²SCAN", "program": "dft", "known_error": "In our tests on 21 metals, its reflectance near 633 nm missed the measured one by 4 percentage points in the median, but by 19 to 28 in copper, TiN and AuAl₂, and in an earlier test by 38 in VN."}, "notes": ["The spectrum is that of independent particles, without local fields or spin–orbit coupling. The free electrons' damping isn't calculated, but taken as 0.1 eV. The transitions between bands are smeared by 0.1 eV, and their lifetimes, which would smooth peaks and dips, are left out.", "A reflectance is a flat surface's at normal incidence, and the colour is that of its mirror reflection in daylight. They and ε are means over polarisations. The film is free-standing and has that mean ε, and the sunlight is AM1.5G. The sphere is far smaller than the wavelength, and a value for a range is a mean over photon energy.", "The lowest plasmon is taken as the first energy at which ε₁ rises through zero with an ε₂ under 2, or under 5 if that zero is sharp. The strongest peak of energy loss can lie far higher. Over 8 eV ε₁ often grazes zero, so the plasmon can be many eV wide, and another zero could have counted. Its energy hasn't been tested against measurement."], "structure": {"cell": {"a": 4.345, "c": 10.475}, "sites": [["Sr", "2g", 0, 0.5, 0.2356], ["Ir", "1a", 0, 0, 0], ["Ir", "1b", 0.5, 0.5, 0], ["Ir", "2g", 0, 0.5, 0.6396], ["In", "1c", 0.5, 0.5, 0.5], ["Ga", "1d", 0, 0, 0.5], ["Ga", "2g", 0, 0.5, 0.881]], "relaxed_in": "r²SCAN", "starting_structure": "a calculated one from the Alexandria database"}, "values": {"unscreened_plasma_energy_of_free_electrons_eV": 3.73, "least_unscreened_plasma_energy_over_polarisations_eV": 2.5, "polarisation_of_plasmon_and_onset": "across c", "lowest_plasmon_eV": 13.02, "interband_onset_eV": null, "reflectance_percent": {"450 nm": 55, "550 nm": 60, "633 nm": 60, "650 nm": 60}, "permittivity_at_633_nm": {"ε1": -3.6, "ε2": 24}, "interband_ε2": {"0.5 eV": 45, "0.75 eV": 36, "1 eV": 34, "1.25 eV": 26, "1.5 eV": 24, "2 eV": 23, "3 eV": 11, "5 eV": 4.4}, "plasmonic_quality_−ε1/ε2_at_633_nm": 0.15, "colour_CIELAB": {"L*": 82, "a*": -2, "b*": 4, "C*": 5}, "sunlight_absorbed_by_an_opaque_piece_percent": 41, "daylight_through_a_10_nm_film_percent": 21, "width_of_hyperbolic_range_eV": 0.0, "absorption_of_a_small_sphere_in_water_um2_per_um3": {"400 to 700 nm": 18, "700 to 1350 nm": 5.1}, "mean_interband_ε2_from_800_to_2500_nm": 32}, "ground_state": {"method": "r²SCAN", "program": "dft", "energy_above_hull_meV_per_atom": 57, "magnetic_order": "none"}, "notes_on_the_results": {"notes": ["The free electrons' plasma energy is 3.73 eV (4.2 across c and 2.5 along c). The plasmon is given for light polarised across c, where the crystal conducts best. That polarisation's ε₁ first rises through zero at 1.19 eV, but with an ε₂ of 20 that is too damped to count as a plasmon. The lowest zero that is sharp, or has little loss, is the plasmon at 13.02 eV.", "For light polarised across c, the ε₂ of the transitions between bands is already over 1 at 0.3 eV, the lowest energy that is looked at, so no onset is given. A clear window, in which it stays under 1 just above the plasmon, is looked for only where the plasmon lies under 5 eV.", "The absorption of a small sphere of it in water has no strong, clear peak between 0.5 and 5 eV, but rises to 93 μm² per μm³ by 5 eV. The sphere's plasmon needs ε₁ near −3.5 and a small ε₂.", "From 0.3 eV, the lowest energy that is looked at, to 1.08 eV, ε₁ is negative for one polarisation and positive for another, and that is the widest of several such stretches. But to count as hyperbolic it has to be larger in size than ε₂ in both, and no such range is 0.05 eV wide. Within that stretch it comes nearest at 0.78 eV, where ε is −13 + 32i across c and 20 + 52i along c."]}, "run_times": {"this_property": ["r²SCAN single point with independent-particle optics (10 atoms, 294 k-points, 147-point k-mesh for the optics, 162 bands, k·p interpolation between the k-points): 81 s on 4 vCPUs (AMD EPYC)."]}}